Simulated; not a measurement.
{"formula": "Gd2SiO5", "space_group": "P2_1/c", "property": "relaxed structure and formation energy", "method": {"name": "r²SCAN", "program": "dft", "known_error": "On oxides and halides in our tests, it missed measured formation enthalpies by 0.07 eV per atom and volumes by 1% on average. Its competing phases and elements may have used one too. Put on one zero, their energies agreed within 0.13 meV per atom in nine of ten, but about one magnetic run in fifty ended in another state."}, "notes": ["A learned potential took the relaxation's first steps, and DFT finished it. No distortion of lower symmetry was looked for, except any that an order of spins or orbitals brings, so the crystal may be unstable against one.", "The hull is built from a list of measured and predicted phases of these elements, in the same method. Most of those were relaxed by a learned potential and then loosely by DFT, which in a few left the potential's cell as it was.", "A label such as Gd1 counts that element's sites, in the structure's order.", "The formation energy is relative to ferromagnetic hcp Gd, diamond Si and O₂ molecules.", "The gap in r²SCAN is typically 20 to 30% too narrow, by our tests.", "r²SCAN can choose the wrong magnetic order, or give one to a crystal that really has none."], "caution": "Some of these results are doubtful; see the notes after them.", "values": {"formation_energy_eV_per_atom": -3.57, "energy_above_hull_meV_per_atom": 0, "cohesive_energy_eV_per_atom": 6.93, "band_gap_eV": 4.76, "gap_is_direct": true, "least_direct_gap_eV": 4.76, "density_g_per_cm3": 6.77, "volume_Å3_per_atom": 12.95, "magnetic_order": "antiferromagnetic", "kind_of_order_is_decided_in_this_method": false, "net_moment_μB_per_formula_unit": 0.0, "dimensions_of_bonding": 3, "is_polar": false, "nearest_neighbours_Å": {"Si–O": 1.6, "Gd–O": 2.28}, "neighbours": {"Gd1": "7 O at 2.28 to 2.55 Å", "Gd2": "9 O at 2.30 to 2.78 Å", "Si": "4 O at 1.60 to 1.65 Å [SiO₄ tetrahedron, angles 100 to 116°]", "O1, O3 and O4": "1 Si at 1.62 to 1.65 Å and 3 Gd at 2.30 to 2.58 Å", "O2": "4 Gd at 2.28 to 2.36 Å", "O5": "1 Si at 1.60 Å and 3 Gd (1 at 2.42, 1 at 2.68 and 1 at 2.78 Å)"}, "shortest_distances_of_other_pairs_Å": {"Gd–Si": 3.09, "Gd–Gd": 3.36}, "lowest_mixture_of_other_formulas": [{"formula": "Gd2Si2O7", "space_group": "P-1", "share_of_atoms": 0.688, "formation_energy_eV_per_atom": -3.444, "structure_is_from": "the Materials Project"}, {"formula": "Gd2O3", "space_group": "Ia-3", "share_of_atoms": 0.312, "formation_energy_eV_per_atom": -3.722, "structure_is_from": "the Materials Project"}], "energy_above_that_mixture_meV_per_atom": -39}, "measured": ["Measured: band gap 5.95 eV.", "Measured: band gap 5.95 eV (monoclinic, single crystal).", "Measured: density 6.7 g/cm³ (GSO scintillator).", "Measured: density 6.71 g/cm³ (298 K, Ce-activated).", "Measured: density 6.7 g/cm³ (scintillator)."], "structure": {"cell": {"a": 9.138, "b": 7.045, "c": 6.749, "beta": 107.44}, "sites": [["Gd", "4e", 0.0258, 0.1246, 0.2338], ["Gd", "4e", 0.3858, 0.1462, 0.0831], ["Si", "4e", 0.2979, 0.5868, 0.039], ["O", "4e", 0.1152, 0.637, 0.9925], ["O", "4e", 0.1165, 0.1203, 0.948], ["O", "4e", 0.2949, 0.0695, 0.356], ["O", "4e", 0.3666, 0.0427, 0.7452], ["O", "4e", 0.404, 0.7311, 0.5494]], "relaxed_in": "r²SCAN", "before_relaxation": {"source": "a calculated one from the Materials Project", "space_group": "P2_1/c", "cell": {"a": 9.139, "b": 7.047, "c": 6.745, "beta": 107.45}, "sites": [["Gd", "4e", 0.0258, 0.1243, 0.2342], ["Gd", "4e", 0.3863, 0.1465, 0.0842], ["Si", "4e", 0.2977, 0.5871, 0.0402], ["O", "4e", 0.115, 0.6378, 0.9925], ["O", "4e", 0.1168, 0.1202, 0.9485], ["O", "4e", 0.2953, 0.0689, 0.3571], ["O", "4e", 0.3654, 0.0423, 0.7467], ["O", "4e", 0.4047, 0.7312, 0.5522]]}}, "notes_on_the_results": {"notes": ["Through its 7 O, Gd1 shares edges with 8 Gd and 1 Si, and corners with 1 Gd and 2 Si. Through its 9 O, Gd2 shares faces with 3 Gd, edges with 4 Gd and 2 Si, and corners with 1 Gd and 4 Si. Through its 4 O, Si shares edges with 3 Gd, and corners with 6 Gd.", "Another structure of this formula, one built by analogy with a form of Y₂SiO₅, in space group C2/c, lies 1 meV per atom below the crystal, which counts as a tie, and its volume is about 7% larger.", "The relaxed crystal is itself among the listed phases, one from the Materials Project, and the Materials Project or the COD lists a sample in its space group.", "The magnetic order is undecided, since the lowest states are too close to rank with confidence.", "The gap depends on the order: in r²SCAN and on the same k-points, another state, with a net moment of 3.5 μB per formula unit, has a gap that is 0.08 eV narrower.", "The band gap is direct, at the zone-boundary point k = (0.5, 0.5, 0). Here k is in the reciprocal axes of the conventional cell."]}, "run_times": {"relaxation_and_ground_state": ["The learned potential PET-OMat, first guess at the structure, which DFT may not use (32 atoms): 11 s on 4 vCPUs (AMD EPYC).", "r²SCAN single point, 56 runs (spin-polarised): from 9 s (32 atoms, 24 k-points) to 81 s (32 atoms, 96 k-points) on 16 vCPUs, summing to 17 min.", "r²SCAN relaxation (32 atoms, 24 k-points, spin-polarised, 7 steps): 25 s on 16 vCPUs (AMD EPYC).", "r²SCAN single point with band energies, 2 runs (32 atoms, 96 k-points, spin-polarised): 60 s (bands at 26 k-points) and 1.7 min (bands at 85 k-points) on 16 vCPUs (AMD EPYC).", "Together these used 5.3 vCPU-hours."]}}